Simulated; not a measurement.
{"material": "amorphous Hf₀.₆Ti₀.₄O₁.₄₅N₀.₃₆ on monolayer MoS₂", "family": "amorphous insulators on monolayer channels", "design": {"channel": "MoS2", "host": "Hf", "guest": "Ti", "share": 0.4, "nitrogen": 0.2}, "what": "one periodic stack of amorphous Hf₀.₆Ti₀.₄O₁.₄₅N₀.₃₆ and monolayer MoS₂, with two interfaces", "formula": "Hf24Mo12Ti16H8N16O60S24", "method": "A stack is periodic, with one perfect trigonal prismatic sheet of 12 formula units between the two faces of a film of the insulator. The film was melted and quenched alone by the learned potential PET-MAD, with every mass set to 25 u, and four hydrogens on each face, which extra anions balance (two H₂O in an oxide). Restraints kept it within 21 Å, the anions apart, and each hydrogen on an anion near its face. That potential, with D3's dispersion, laid the sheet on the film and set the stack's height. Then r²SCAN+rVV10 relaxed its atoms for up to about eight steps at Γ, and r²SCAN at one other k-point lined up the sheet and the film's middle by the potentials at their atoms. The insulator's edges are medians over 6 cells of the glass alone, which PET-MAD quenched and r²SCAN relaxed. They are from PBE0 with 1/ε∞ of exact exchange, in one snapshot of PET-MAD's zero-point and 300 K vibrations. The sheet is cut from the 2H crystal, as r²SCAN+rVV10 relaxes that. Its edges are the free sheet's in HSE06, each moved as spin–orbit coupling moves r²SCAN's. The code is our DFT code, but for the crystal, the spin–orbit shifts and the glass's ε∞, which are VASP's.", "check_against_measurements": {"summary": "This method failed its check, against 20 barriers for holes by photoemission on MoS₂ and WS₂ of one or more layers. A change of insulator was 1.31 eV off (root mean square), where 0.5 was allowed and predicting no change gives 1.28. The values were 1.0 eV off, and the worst, one each of TiO₂ and ZnO, 2.5 eV. Three changes of channel on silica were 0.95 eV off, against 0.57. Six conduction edges by internal photoemission were from 0.4 eV too low to 1.4 eV too high. These figures are from before hydrogen was tethered to the anions in the melt. The channel's gap, which the barrier for electrons subtracts, is unchecked, as are the density, the permittivity and the bonds.", "properties": {}}, "caveats": ["The barriers rest on the dipoles of the film's faces, which the potential and the assumed amount of hydrogen set, and the standard errors leave that out. The potential feels no long-range field, and nothing keeps a film unpolarised. So a stack's barriers are for the film's middle, between faces whose own can differ by 2 eV. An insulator that is grown on a sheet may meet it quite differently, and its screening of the sheet's gap isn't included.", "A stack has a gap if r²SCAN gives it over 0.3 eV at its one k-point. The others are averaged in, and the mean is unsound if they are the majority.", "By our own rule, a cell is partly crystallised if its cations' strongest Bragg peak is over half a perfect crystal's. Glassy ones have 0.15 to 0.4 of it, and some lie between.", "The hybrid's gaps of these glasses can miss those of real films by about 2 eV either way. Silica's is 9.9 eV against a measured 8.9 (Afanas'ev and Stesmans, 2000).", "The quick quench leaves defects in some films, such as molecules of water, or silicon with under four anions."], "against_photoemission": "This very pair wasn't compared. In the check's Hf₀.₆₄Al₀.₃₆O₁.₈₂ on multilayer MoS₂, the barrier for holes is 0.34 eV below one group's measured value. In the check's HfO₂ on multilayer MoS₂, the barrier for holes is 0.19 eV above the median of 2 series of measurements (whose values span 0.2 eV). Nitrogen moves the valence edge, and this design may miss by another amount.", "this_stack": {"electron_barrier_ev": 0.709, "hole_barrier_ev": 1.231, "r2scan_gap_at_one_k_point_ev": 1.816}, "mean_of_all_stacks": {"electron_barrier_ev": 1.142, "hole_barrier_ev": 0.796, "percent_with_a_gap": 100.0}, "partly_crystallised": false, "strongest_bragg_peak_of_the_cations": 0.31, "closest_pair_across_without_hydrogen": {"atoms": "S–O", "angstrom": 2.96}, "hydrogens_on_no_anion": 0, "oxygens_with_two_or_more_hydrogens": 1, "quench_ps": 13.8, "structure_from_learned_potential": {"lattice_angstrom": [[11.0, 0.0, 0.0], [-5.5, 9.526, 0.0], [0.0, 0.0, 23.674]], "sites_fractional": [["Mo", 0.1606, 0.6691, 0.0554], ["S", 0.8287, 0.3362, 0.9904], ["S", 0.829, 0.336, 0.1217], ["Mo", 0.3285, 0.0036, 0.0561], ["S", 0.994, 0.6696, 0.9902], ["S", 0.995, 0.6693, 0.1218], ["Mo", 0.1617, 0.1692, 0.0572], ["S", 0.8288, 0.8358, 0.9906], ["S", 0.8288, 0.8367, 0.122], ["Mo", 0.3296, 0.5041, 0.0571], ["S", 0.9962, 0.1695, 0.9907], ["S", 0.9943, 0.1699, 0.1221], ["Mo", 0.4962, 0.8364, 0.0561], ["S", 0.1629, 0.5027, 0.9902], ["S", 0.161, 0.5035, 0.1217], ["Mo", 0.4968, 0.3367, 0.0575], ["S", 0.1609, 0.0024, 0.9914], ["S", 0.1617, 0.0024, 0.1225], ["Mo", 0.6625, 0.6692, 0.0565], ["S", 0.3303, 0.3374, 0.993], ["S", 0.3292, 0.337, 0.123], ["Mo", 0.8289, 0.0027, 0.0561], ["S", 0.4958, 0.669, 0.9908], ["S", 0.4967, 0.6711, 0.1223], ["Mo", 0.6627, 0.1695, 0.0561], ["S", 0.329, 0.8371, 0.9902], ["S", 0.3267, 0.8361, 0.1204], ["Mo", 0.8285, 0.5025, 0.0562], ["S", 0.496, 0.1709, 0.9909], ["S", 0.4962, 0.1688, 0.1221], ["Mo", 0.9946, 0.8355, 0.0565], ["S", 0.6614, 0.5017, 0.9913], ["S", 0.6637, 0.504, 0.1225], ["Mo", 0.995, 0.336, 0.0559], ["S", 0.6629, 0.0031, 0.9903], ["S", 0.6626, 0.0032, 0.1218], ["O", 0.5897, 0.3979, 0.7964], ["N", 0.9931, 0.0592, 0.829], ["O", 0.5198, 0.3108, 0.5188], ["Ti", 0.8077, 0.0262, 0.3349], ["O", 0.9369, 0.9876, 0.7149], ["N", 0.9391, 0.197, 0.6136], ["O", 0.8895, 0.7583, 0.7751], ["Hf", 0.7564, 0.9604, 0.4663], ["N", 0.2714, 0.8762, 0.5505], ["O", 0.0008, 0.6644, 0.4754], ["N", 0.9302, 0.4824, 0.5599], ["Hf", 0.4659, 0.8923, 0.4217], ["O", 0.3364, 0.7957, 0.8489], ["N", 0.4672, 0.5055, 0.4752], ["O", 0.1723, 0.8752, 0.4285], ["N", 0.5667, 0.0008, 0.6246], ["Hf", 0.8129, 0.5468, 0.7979], ["Hf", 0.2731, 0.8315, 0.2845], ["Ti", 0.5641, 0.3663, 0.4378], ["Hf", 0.7641, 0.7497, 0.7086], ["O", 0.5617, 0.6077, 0.7371], ["O", 0.4631, 0.1155, 0.8339], ["Ti", 0.1051, 0.6841, 0.5422], ["O", 0.5668, 0.6843, 0.559], ["Hf", 0.0914, 0.6354, 0.4021], ["O", 0.232, 0.181, 0.8836], ["O", 0.5335, 0.6984, 0.8459], ["N", 0.9425, 0.2053, 0.3512], ["N", 0.7293, 0.3502, 0.4522], ["N", 0.7487, 0.5371, 0.7071], ["Ti", 0.3514, 0.5326, 0.6935], ["O", 0.0489, 0.5572, 0.743], ["Hf", 0.0732, 0.1556, 0.4002], ["Hf", 0.0892, 0.1802, 0.6787], ["O", 0.4313, 0.0423, 0.458], ["Ti", 0.3169, 0.0486, 0.3909], ["O", 0.0853, 0.048, 0.4767], ["O", 0.1656, 0.6586, 0.3241], ["O", 0.6911, 0.2227, 0.567], ["O", 0.9767, 0.5967, 0.8483], ["Ti", 0.7478, 0.3943, 0.5293], ["O", 0.6597, 0.0081, 0.2908], ["O", 0.1273, 0.0954, 0.6092], ["Hf", 0.8661, 0.5615, 0.6349], ["N", 0.3867, 0.7024, 0.6531], ["O", 0.3184, 0.6537, 0.758], ["O", 0.0133, 0.8359, 0.5467], ["Hf", 0.6132, 0.1749, 0.7773], ["O", 0.3502, 0.4046, 0.7592], ["Hf", 0.2234, 0.7282, 0.6975], ["N", 0.3893, 0.9541, 0.3504], ["O", 0.3889, 0.1127, 0.6023], ["Hf", 0.0781, 0.4272, 0.5958], ["Ti", 0.0118, 0.8468, 0.4623], ["Ti", 0.5113, 0.5302, 0.8223], ["O", 0.0874, 0.6519, 0.6321], ["Hf", 0.4861, 0.0555, 0.5398], ["O", 0.6928, 0.0622, 0.4076], ["O", 0.7874, 0.7647, 0.4792], ["O", 0.6888, 0.8629, 0.7519], ["O", 0.2962, 0.6947, 0.433], ["Hf", 0.5373, 0.4022, 0.7134], ["O", 0.9244, 0.1722, 0.4713], ["Ti", 0.9456, 0.3629, 0.7301], ["Ti", 0.7655, 0.1754, 0.6332], ["O", 0.7033, 0.5961, 0.8576], ["O", 0.5866, 0.7924, 0.4161], ["Hf", 0.5023, 0.4677, 0.56], ["N", 0.1591, 0.0563, 0.3552], ["O", 0.0166, 0.245, 0.7534], ["O", 0.8894, 0.9446, 0.2893], ["Hf", 0.1502, 0.6085, 0.8231], ["Hf", 0.8358, 0.0526, 0.7761], ["O", 0.7692, 0.1528, 0.7166], ["Hf", 0.1937, 0.2912, 0.8174], ["O", 0.1747, 0.8204, 0.7659], ["O", 0.3699, 0.4244, 0.8651], ["Hf", 0.7931, 0.7716, 0.5714], ["O", 0.8329, 0.9656, 0.5456], ["O", 0.6983, 0.8201, 0.6408], ["N", 0.7153, 0.541, 0.5739], ["O", 0.2103, 0.6008, 0.5415], ["O", 0.9115, 0.4614, 0.3601], ["Hf", 0.5114, 0.8178, 0.7928], ["O", 0.1281, 0.4252, 0.8377], ["O", 0.8738, 0.9564, 0.3995], ["Ti", 0.0167, 0.9033, 0.3176], ["Hf", 0.2542, 0.4888, 0.4727], ["O", 0.2196, 0.3443, 0.4175], ["O", 0.4093, 0.8234, 0.2346], ["Hf", 0.036, 0.1455, 0.5425], ["O", 0.4353, 0.4417, 0.6448], ["O", 0.9486, 0.7434, 0.3762], ["O", 0.4437, 0.9541, 0.7454], ["O", 0.6584, 0.0263, 0.8171], ["O", 0.6589, 0.5393, 0.3963], ["O", 0.2444, 0.9139, 0.667], ["O", 0.5637, 0.9291, 0.5072], ["O", 0.1962, 0.1394, 0.7411], ["O", 0.8124, 0.351, 0.7854], ["O", 0.874, 0.3765, 0.6612], ["O", 0.1754, 0.9548, 0.8485], ["Hf", 0.0678, 0.9476, 0.7773], ["N", 0.5449, 0.2188, 0.7024], ["Ti", 0.321, 0.9407, 0.8193], ["O", 0.4427, 0.241, 0.3909], ["Ti", 0.5379, 0.8095, 0.6081], ["O", 0.1141, 0.8648, 0.266], ["Ti", 0.6171, 0.648, 0.4384], ["Hf", 0.8675, 0.2889, 0.4141], ["O", 0.9, 0.7628, 0.6429], ["N", 0.1637, 0.4148, 0.6744], ["N", 0.1804, 0.3547, 0.5425], ["O", 0.0582, 0.4557, 0.4419], ["Ti", 0.4475, 0.0461, 0.6687], ["Ti", 0.1991, 0.957, 0.5959], ["H", 0.8503, 0.6672, 0.3748], ["H", 0.5098, 0.8738, 0.2418], ["H", 0.9449, 0.4582, 0.3228], ["H", 0.5943, 0.0339, 0.306], ["H", 0.3254, 0.2372, 0.8986], ["H", 0.9828, 0.0328, 0.8707], ["H", 0.2111, 0.0798, 0.8748], ["H", 0.7463, 0.6853, 0.8766]]}, "structure_after_r2scan": {"lattice_angstrom": [[11.0, 0.0, 0.0], [-5.5, 9.526, 0.0], [0.0, 0.0, 23.674]], "sites_fractional": [["Mo", 0.0753, 0.6719, 0.0537], ["S", 0.7426, 0.3388, 0.9873], ["S", 0.7429, 0.3383, 0.1195], ["Mo", 0.2417, 0.0046, 0.0541], ["S", 0.9086, 0.6721, 0.9879], ["S", 0.9086, 0.6711, 0.1201], ["Mo", 0.0753, 0.1716, 0.0542], ["S", 0.7425, 0.8376, 0.9875], ["S", 0.7412, 0.8386, 0.1197], ["Mo", 0.2425, 0.506, 0.0542], ["S", 0.9099, 0.1719, 0.9873], ["S", 0.9081, 0.1716, 0.1195], ["Mo", 0.4093, 0.8385, 0.0536], ["S", 0.0767, 0.5062, 0.9876], ["S", 0.075, 0.5052, 0.1197], ["Mo", 0.4087, 0.3387, 0.0543], ["S", 0.0736, 0.0033, 0.9888], ["S", 0.0752, 0.0047, 0.1204], ["Mo", 0.5751, 0.6715, 0.0535], ["S", 0.2416, 0.3398, 0.989], ["S", 0.2421, 0.3388, 0.1203], ["Mo", 0.7424, 0.0052, 0.0532], ["S", 0.4084, 0.6713, 0.9875], ["S", 0.4096, 0.6723, 0.1196], ["Mo", 0.5767, 0.1718, 0.0536], ["S", 0.242, 0.8385, 0.9878], ["S", 0.2424, 0.838, 0.1197], ["Mo", 0.7422, 0.5049, 0.0538], ["S", 0.4099, 0.1716, 0.9888], ["S", 0.4096, 0.1714, 0.1199], ["Mo", 0.9082, 0.8377, 0.0545], ["S", 0.575, 0.5045, 0.988], ["S", 0.5757, 0.5055, 0.1199], ["Mo", 0.9092, 0.3386, 0.0533], ["S", 0.5756, 0.0049, 0.9872], ["S", 0.5766, 0.0053, 0.1192], ["O", 0.6173, 0.3886, 0.7942], ["N", 0.0133, 0.0598, 0.8292], ["O", 0.5468, 0.3082, 0.5198], ["Ti", 0.832, 0.0266, 0.3348], ["O", 0.9581, 0.9838, 0.7165], ["N", 0.9666, 0.1972, 0.615], ["O", 0.9107, 0.7571, 0.7786], ["Hf", 0.7812, 0.9598, 0.4672], ["N", 0.2996, 0.8795, 0.5507], ["O", 0.0292, 0.6622, 0.4751], ["N", 0.9598, 0.4854, 0.5611], ["Hf", 0.493, 0.8935, 0.4211], ["O", 0.36, 0.7985, 0.8526], ["N", 0.4983, 0.5025, 0.4752], ["O", 0.1995, 0.8724, 0.429], ["N", 0.5952, 0.9997, 0.6256], ["Hf", 0.8403, 0.5473, 0.7995], ["Hf", 0.2937, 0.8347, 0.2838], ["Ti", 0.5888, 0.3667, 0.4381], ["Hf", 0.7905, 0.7514, 0.7101], ["O", 0.5911, 0.6023, 0.7367], ["O", 0.4801, 0.1166, 0.8343], ["Ti", 0.1325, 0.685, 0.5412], ["O", 0.5945, 0.6839, 0.559], ["Hf", 0.1197, 0.6348, 0.4012], ["O", 0.2378, 0.1759, 0.889], ["O", 0.5494, 0.6861, 0.8451], ["N", 0.9671, 0.2057, 0.3518], ["N", 0.7552, 0.3505, 0.4541], ["N", 0.7837, 0.5386, 0.7086], ["Ti", 0.3818, 0.53, 0.6945], ["O", 0.0835, 0.5574, 0.7438], ["Hf", 0.0965, 0.1543, 0.4013], ["Hf", 0.1133, 0.1783, 0.6792], ["O", 0.4553, 0.0418, 0.4575], ["Ti", 0.3425, 0.0488, 0.3911], ["O", 0.1081, 0.0445, 0.4777], ["O", 0.194, 0.6604, 0.3233], ["O", 0.7193, 0.2227, 0.568], ["O", 0.006, 0.5973, 0.8484], ["Ti", 0.775, 0.3944, 0.5309], ["O", 0.6766, 0.9971, 0.2924], ["O", 0.1531, 0.095, 0.6097], ["Hf", 0.8997, 0.5664, 0.636], ["N", 0.4119, 0.7002, 0.6538], ["O", 0.3496, 0.6604, 0.7597], ["O", 0.0391, 0.8308, 0.5472], ["Hf", 0.6353, 0.1794, 0.7795], ["O", 0.3754, 0.4063, 0.7609], ["Hf", 0.255, 0.7324, 0.6992], ["N", 0.413, 0.954, 0.3502], ["O", 0.4175, 0.114, 0.6031], ["Hf", 0.1111, 0.4333, 0.5974], ["Ti", 0.0403, 0.8457, 0.4626], ["Ti", 0.5324, 0.5201, 0.8217], ["O", 0.1205, 0.6511, 0.6337], ["Hf", 0.5129, 0.0577, 0.5388], ["O", 0.7177, 0.0622, 0.4083], ["O", 0.8132, 0.7642, 0.4801], ["O", 0.7076, 0.8591, 0.7555], ["O", 0.3236, 0.6938, 0.4321], ["Hf", 0.5732, 0.4038, 0.7114], ["O", 0.9502, 0.1711, 0.4717], ["Ti", 0.9688, 0.3632, 0.7325], ["Ti", 0.7932, 0.1765, 0.6341], ["O", 0.723, 0.5844, 0.8587], ["O", 0.6117, 0.7915, 0.4171], ["Hf", 0.5307, 0.4661, 0.5605], ["N", 0.1799, 0.0511, 0.3572], ["O", 0.04, 0.2452, 0.7533], ["O", 0.9146, 0.9461, 0.2894], ["Hf", 0.1797, 0.6087, 0.8244], ["Hf", 0.8549, 0.0525, 0.7763], ["O", 0.7938, 0.1541, 0.7173], ["Hf", 0.2146, 0.2854, 0.8178], ["O", 0.1999, 0.8244, 0.7674], ["O", 0.3951, 0.4094, 0.8653], ["Hf", 0.8207, 0.7722, 0.5722], ["O", 0.8589, 0.9652, 0.5466], ["O", 0.723, 0.817, 0.642], ["N", 0.7422, 0.5402, 0.5759], ["O", 0.2377, 0.602, 0.5408], ["O", 0.9361, 0.4611, 0.3607], ["Hf", 0.5347, 0.8217, 0.7985], ["O", 0.1572, 0.4254, 0.8382], ["O", 0.8958, 0.9562, 0.3993], ["Ti", 0.0378, 0.9007, 0.3181], ["Hf", 0.2803, 0.4882, 0.4721], ["O", 0.2469, 0.341, 0.4185], ["O", 0.424, 0.8406, 0.2268], ["Hf", 0.0618, 0.1463, 0.5431], ["O", 0.4653, 0.4404, 0.645], ["O", 0.9743, 0.7428, 0.3771], ["O", 0.4717, 0.9564, 0.7472], ["O", 0.687, 0.0348, 0.8199], ["O", 0.6883, 0.5391, 0.3965], ["O", 0.2733, 0.9153, 0.6683], ["O", 0.5904, 0.932, 0.507], ["O", 0.2182, 0.1396, 0.744], ["O", 0.8398, 0.3522, 0.7869], ["O", 0.9072, 0.3799, 0.6621], ["O", 0.1919, 0.9533, 0.8517], ["Hf", 0.0877, 0.9463, 0.7793], ["N", 0.5786, 0.2198, 0.7011], ["Ti", 0.3386, 0.9413, 0.823], ["O", 0.4676, 0.242, 0.3909], ["Ti", 0.5635, 0.8074, 0.6088], ["O", 0.133, 0.8627, 0.2657], ["Ti", 0.6451, 0.6479, 0.4382], ["Hf", 0.8924, 0.2888, 0.4146], ["O", 0.9281, 0.7649, 0.6444], ["N", 0.1986, 0.4081, 0.6737], ["N", 0.206, 0.3558, 0.5427], ["O", 0.0851, 0.4538, 0.4413], ["Ti", 0.4776, 0.0455, 0.6695], ["Ti", 0.2298, 0.9602, 0.5973], ["H", 0.8766, 0.6645, 0.3762], ["H", 0.5222, 0.8756, 0.2356], ["H", 0.9631, 0.4563, 0.3223], ["H", 0.6142, 0.0295, 0.3052], ["H", 0.3325, 0.2338, 0.9032], ["H", 0.9988, 0.0346, 0.871], ["H", 0.2195, 0.0763, 0.8807], ["H", 0.762, 0.671, 0.8798]]}, "definitions": "The barrier for holes is the channel's valence edge less the insulator's, and that for electrons is the insulator's conduction edge less the channel's. By our own rule, the glass's valence edge passes over one filled level for every 20 anions, which in oxides usually puts it 0.2 to 0.7 eV under the highest, and with nitrogen can put it further. Its conduction edge passes over up to as many empty levels that are spread over fewer than ten atoms.", "run_times": ["r²SCAN and HSE06 on the channel in our DFT code, 2 runs (3 to 12 atoms): 8 to 30 s each on 16 vCPUs (AMD EPYC, Intel Xeon).", "melt, quench and vibrations of the glass with PET-MAD, 6 runs (104 atoms): 2,170 to 2,314 s each on 4 vCPUs (AMD EPYC).", "r²SCAN relaxation of the glass in our DFT code, 6 runs (104 atoms): 270 to 651 s each on 16 vCPUs (AMD EPYC, Intel Xeon).", "levels of the glass in our DFT code, once with HSE06 and twice with dielectric-dependent PBE0, 6 runs (104 atoms): 491 to 787 s each on 16 vCPUs (AMD EPYC).", "melt and quench of the film with PET-MAD, 16 runs (124 atoms): 1,857 to 2,975 s each on 4 vCPUs (AMD EPYC).", "relaxation of the sheet on the film with PET-MAD and D3, 16 runs (160 atoms): 439 to 855 s each on 4 vCPUs (AMD EPYC).", "r²SCAN+rVV10 relaxation of the stack in our DFT code, 16 runs (160 atoms): 104 to 198 s each on 16 vCPUs (AMD EPYC, Intel Xeon)."]}